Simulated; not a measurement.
{"formula": "Sr4Al6O12(SO4)", "space_group": "I-43m", "property": "surface energy and band edges", "of": {"face": "(3 2 1)", "terminations": ["O (out of 6 O), with AlO (out of SrAl2O2S) at 0.75 Å, Sr at 0.88 Å, 2 Al at 1.39 Å, O at 1.48 Å, 4 O at 1.65 Å, Sr at 1.83 Å, Sr (out of SrO) at 2.09 Å and 6 O at 2.45 Å beneath it as cut", "O (out of SrO), with SrAlOS (out of SrAl2O2S) at 1.37 Å, O at 1.50 Å, O at 1.82 Å, 2 Al at 2.00 Å, 5 O (out of 6 O) at 2.23 Å and SrO at 2.56 Å beneath it as cut"]}, "method": {"name": "r²SCAN on a slab", "program": "dft"}, "notes": ["The cut isn't flat, but goes round some atoms.", "The cut breaks 8.3 Sr–O (2.42 to 2.73 Å) and 3.6 Al–O (1.74 Å) bonds per nm², for the two new faces together.", "The slab's two sides differ, so its energy and stress are their means, and any pair of numbers is in the order of the terminations.", "The slab is bare and stoichiometric. A learned potential (PET-OMat) chose its cut.", "The remaining notes are on the crystal's structure and ground state.", "The gap in r²SCAN is typically 20 to 30% too narrow, by our tests."], "caution": "Some of these results are doubtful; see the notes after them.", "values": {"mean_surface_energy_J_per_m2": null, "ionisation_energy_eV": null, "electron_affinity_eV": null}, "structure": {"cell": {"a": 9.494}, "sites": [["Sr", "8c", 0.2374, 0.2374, 0.2374], ["Al", "12d", 0.25, 0.5, 0], ["S", "2a", 0, 0, 0], ["O", "8c", 0.0899, 0.0899, 0.0899], ["O", "24g", 0.1588, 0.1588, 0.4902]], "relaxed_in": "r²SCAN", "starting_structure": "a calculated one from the Open Quantum Materials Database", "slab": {"atoms": 189, "thickness_A": 17.8, "surface_cell": {"a": 8.22, "b": 20.69, "gamma": 97.6}}}, "ground_state": {"method": "r²SCAN", "program": "dft", "energy_above_hull_meV_per_atom": 9, "magnetic_order": "none"}, "notes_on_the_results": {"notes": ["As cut, the slab has an electric field inside, from a polar cut or from charge that passes between its sides, and it wasn't relaxed. Another termination of this face needn't have one. Such a field tilts a slab's levels, and makes its energy depend on its thickness. So its figures are unreliable, and none is given as a value.", "The remaining notes are on the crystal's structure and ground state.", "The crystal lies 9 meV per atom above another structure of this formula, in space group Aem2."], "on_the_method": {"known_error": "None applies, since it gives no value."}}, "run_times": {"this_property": ["The learned potential PET-OMat, first guess at the structure, which DFT may not use (27 atoms): 10 s on 4 vCPUs (AMD EPYC).", "The learned potential PET-OMat, screening and relaxations of candidate slabs, 8 runs: from 8 s (at most 128 atoms) to 8.4 min (at most 128 atoms, 5 faces) on 16 vCPUs, summing to 42 min.", "r²SCAN single point, 24 runs: from 6 s (27 atoms, 36 k-points) to 18 min (135 atoms, 35 k-points, cell with vacuum) on 16 vCPUs, summing to 76 min.", "r²SCAN single point, 4 runs (27 atoms): from 33 s (54 k-points) to 90 s (48 k-points) on 4 vCPUs (Intel Xeon), summing to 4.0 min.", "r²SCAN relaxation in a fixed cell, 2 runs (4 k-points, cell with vacuum): 49 s (81 atoms, 10 steps) and 3.3 min (135 atoms, 9 steps) on 16 vCPUs.", "r²SCAN single point with band energies (135 atoms, 6 k-points, bands at 17 k-points, cell with vacuum): 1.9 min on 16 vCPUs (AMD EPYC).", "r²SCAN single point with band energies (27 atoms, 3×3×3 k-mesh, bands at 1 k-point): 22 s on 4 vCPUs (Intel Xeon).", "HSE06 single point (27 atoms, 3×3×3 k-mesh): 10 s on 16 vCPUs (AMD EPYC).", "Together these used 33 vCPU-hours.", "These runs were for 7 cuts of its faces together."]}}